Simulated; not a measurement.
{"formula": "CaRh4Ga2Si", "space_group": "R-3m", "property": "band gap", "method": {"name": "HSE06, without phonons or spin–orbit coupling", "program": "dft", "known_error": "In our tests HSE06 closed several narrow gaps, of up to 0.3 eV, and an optical one of 0.75 eV. A zero can also be false where the real crystal has a lower symmetry."}, "structure": {"cell": {"a": 4.254, "c": 23.546}, "sites": [["Ca", "3a", 0, 0, 0], ["Rh", "6c", 0, 0, 0.1341], ["Rh", "6c", 0, 0, 0.4023], ["Ga", "6c", 0, 0, 0.2458], ["Si", "3b", 0, 0, 0.5]], "relaxed_in": "r²SCAN", "starting_structure": "a calculated one from the Alexandria database"}, "values": {"band_gap_eV": 0.0}, "ground_state": {"method": "r²SCAN", "program": "dft", "energy_above_hull_meV_per_atom": 105, "band_gap_eV": 0.0, "magnetic_order": "none"}, "run_times": {"this_property": ["HSE06 single point with band energies (8 atoms, 196 k-points, bands at 9 k-points): 38 s on 16 vCPUs (AMD EPYC)."]}}